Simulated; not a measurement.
{"formula": "Na4CeSc3Se8", "space_group": "R-3m", "property": "Bader charges", "method": {"name": "r²SCAN, with Bader's analysis of the density", "program": "our DFT code", "known_error": "In our tests on over 100 crystals, our DFT code's and VASP's mean charges of an element differed by 0.01 e in the median, and by about 0.3 e at most, in perchlorates, where our DFT code's match a calculation with all the electrons."}, "notes": ["A Bader charge is not an oxidation state: in a salt it's usually smaller, and in an alloy it also counts how the atoms share the space.", "Our own script averages the atoms' charges, and gives any maximum of the density on a bond between two like atoms of a non-metal or metalloid to those atoms.", "The remaining notes are on the crystal's structure and ground state.", "r²SCAN leaves the 4f electron of trivalent Ce at the Fermi level, which can make an insulator a metal. A partly filled 4f shell has several states in r²SCAN, and a calculation can end in one that is up to 0.1 eV per atom above the lowest.", "Beside the open 4f shell of trivalent Ce, Eu or Yb, the gap in r²SCAN usually opens at the 4f levels, and was 4 to 8 times too narrow in our tests on five oxides.", "r²SCAN can choose the wrong magnetic order, or give one to a crystal that really has none."], "caution": "The crystal's structure or ground state is in some doubt; see the notes after the results.", "values": {"mean_charges_e": {"Na": 0.86, "Ce": 1.78, "Sc": 1.83, "Se": -1.34}, "mean_basin_volumes_Å3": {"Na": 9.6, "Ce": 20.1, "Sc": 11.1, "Se": 37.1}}, "structure": {"cell": {"a": 8.064, "c": 20.686}, "sites": [["Na", "3a", 0, 0, 0], ["Na", "9e", 0.5, 0, 0], ["Ce", "3b", 0, 0, 0.5], ["Sc", "9d", 0.5, 0, 0.5], ["Se", "6c", 0, 0, 0.2392], ["Se", "18h", 0.1573, 0.8427, 0.0914]], "relaxed_in": "r²SCAN", "starting_structure": "a calculated one from the Alexandria database"}, "ground_state": {"method": "r²SCAN", "program": "our DFT code", "energy_above_hull_meV_per_atom": 25, "magnetic_order": "ferromagnetic", "kind_of_order_is_decided_in_this_method": false}, "notes_on_the_results": {"notes": ["The remaining notes are on the crystal's structure and ground state.", "The magnetic order is undecided, since the lowest states are too close to rank with confidence. The spins lie 8.1 Å or more apart and hardly couple, so they would be paramagnetic at all but the lowest temperatures."]}, "run_times": {"this_property": ["Our DFT code, r²SCAN single point with Bader charges (16 atoms, 128 k-points, spin-polarised): 31 s on 16 vCPUs (Intel Xeon)."]}}